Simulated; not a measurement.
{"formula": "SmAlO3", "space_group": "Pnma", "property": "relaxed structure and ground state", "method": {"name": "B3LYP", "program": "our DFT code", "in_general": "The crystal is relaxed with density functional theory in our DFT code, a plane-wave PAW code, using B3LYP, a hybrid functional that was fitted to molecules, with a fifth of exact exchange, with spin. DFT starts from a learned potential's guess (PET-MAD or PET-OMat) where that lies near the starting structure, and from the starting structure too where the guess goes far. A few collinear magnetic orders are tried wherever a moment survives, and the relaxation keeps the starting symmetry unless such an order lowers it. All this is at 0 K, for perfectly ordered crystals, without zero-point energy, spin–orbit coupling, a Hubbard U or long-range dispersion forces. Here r²SCAN relaxes each crystal first and searches its magnetic orders. B3LYP then relaxes it again on a coarser k-mesh, and its energy is corrected to the usual mesh by the change that r²SCAN shows between the two. In HSE06, where we tested it, that leaves an error of about 2 meV per atom in an insulator, and up to 20 in a metal. Where both functionals give a crystal no moments and a gap of over 0.15 eV, and r²SCAN shows that the coarser mesh displaces its structure, that is corrected in the same way.", "caveats": ["Holding 4f in the core can leave false steps in formation energy against La and Lu, which keep it in the valence. We haven't measured them in B3LYP. A frozen 4f shell overstates the lanthanides' contraction. In our r²SCAN tests against measured cells, insulators' volumes were typically 2% too large with Pr or Nd and 1 to 2% too small with Dy to Tm, against 0.5% too large with Y, La or Lu.", "Our PAW files hold the 4f electrons of Sm in the core, as those of a trivalent ion, so its 4f moments and levels are left out unless a method treats that shell by name."]}, "notes": ["Sm is calculated as trivalent, with its 4f electrons held in the core, so their moment and levels are left out. Its PAW file is pslibrary's, regenerated by Quantum ESPRESSO 7.5's atomic code with an added f projector that was set by agreement with VASP.", "Holding 4f in the core can leave false steps in formation energy against La and Lu, which keep it in the valence. We haven't measured them in B3LYP. A frozen 4f shell overstates the lanthanides' contraction. In our r²SCAN tests against measured cells, insulators' volumes were typically 2% too large with Pr or Nd and 1 to 2% too small with Dy to Tm, against 0.5% too large with Y, La or Lu."], "values": {"volume_Å3_per_atom": 10.71, "density_g_per_cm3": 6.99, "formation_energy_eV_per_atom": -3.593, "band_gap_eV": 6.8, "least_direct_gap_eV": 6.8, "magnetic_order_without_4f_moments": "none"}, "structure": {"cell": {"a": 5.358, "b": 7.529, "c": 5.311}, "sites": [["Sm", "4c", 0.0365, 0.25, 0.4917], ["Al", "4a", 0, 0, 0], ["O", "4c", 0.4863, 0.25, 0.5703], ["O", "8d", 0.218, 0.5375, 0.7188]], "relaxed_in": "B3LYP", "starting_structure": "a measured one from the Crystallography Open Database", "before_relaxation": {"space_group": "Pnma", "cell": {"a": 5.29, "b": 7.474, "c": 5.291}, "sites": [["Sm", "4c", 0.024, 0.25, 0.495], ["Al", "4a", 0, 0, 0], ["O", "4c", 0.4903, 0.25, 0.5644], ["O", "8d", 0.223, 0.5335, 0.7234]]}}, "measured": ["Measured at an unlisted temperature: a = 5.290 Å, b = 7.474 Å and c = 5.291 Å (Marezio et al., Journal of Solid State Chemistry 4, 11, 1972; COD 1524853). The relaxed volume is 2.4% larger. In the measured cell, the relaxed fractional coordinates put every atom within 0.07 Å of its measured place."], "notes_on_the_results": {"notes": ["Relaxed SmAlO₃: space group Pnma, 20 atoms in the primitive cell, 10.71 Å³ per atom, 6.99 g/cm³", "Neighbours: Sm has 10 O at 2.34 to 3.00 Å [2 more O at 3.16 Å]. Al has 6 O (4 at 1.92 and 2 at 1.93 Å) [AlO₆ octahedron]. O1 has 2 Al at 1.92 Å (157° apart) and 4 Sm (2 at 2.34 to 2.45 and 2 at 2.98 to 3.00 Å). O2 has 2 Al at 1.92 and 1.93 Å (158° apart) and 3 Sm (1 at 2.38, 1 at 2.53 and 1 at 2.66 Å). The shortest Sm–Al distance is 3.12 Å, Sm–Sm 3.71 Å and Al–Al 3.76 Å.", "Formation energy: −3.593 eV per atom, from rhombohedral Sm (space group R-3m), fcc Al (space group Fm-3m) and O₂ molecules.", "Magnetism: no moments. Sm's 4f moment is left out, since its 4f electrons are held in the core.", "r²SCAN had relaxed the crystal to 10.44 Å³ per atom.", "Band gap (B3LYP): 6.80 eV, direct, at Γ. The valence bands are as high at the zone-boundary point k = (0.5, 0, 0.5), to within 0.01 eV. On this structure r²SCAN's gap is 5.38 eV, and its least direct gap is 5.39 eV. Here k is in the reciprocal axes of the conventional cell."]}, "run_times": {"this_calculation": ["The learned potential PET-OMat, first guess at the structure, which DFT may not use (20 atoms): 14 s on 4 vCPUs (AMD EPYC).", "Our DFT code, r²SCAN single point, 4 runs (20 atoms): from 3 s (3×3×3 k-mesh) to 19 s (54 k-points, spin-polarised) on 4 vCPUs (AMD EPYC), summing to 40 s.", "Our DFT code, r²SCAN relaxation (20 atoms, 54 k-points, 7 steps): 19 s on 16 vCPUs (AMD EPYC).", "Our DFT code, B3LYP relaxation (20 atoms, 3×3×3 k-mesh, 7 steps): 1.9 min on 16 vCPUs (AMD EPYC).", "Our DFT code, r²SCAN single point with band energies (20 atoms, 54 k-points, bands at 72 k-points): 5 s on 16 vCPUs (AMD EPYC).", "Our DFT code, r²SCAN single point with band energies (20 atoms, 54 k-points, bands at 15 k-points): 5 s on 4 vCPUs (AMD EPYC).", "Our DFT code, B3LYP single point with band energies (20 atoms, 24 k-points, bands at 1 k-point): 22 s on 16 vCPUs (AMD EPYC).", "Together these used 46 vCPU-minutes."]}}